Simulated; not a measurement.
{"formula": "Co3(AsO4)2", "space_group": "I-4", "property": "refractive index and optical absorption", "method": {"name": "r²SCAN+U by independent particles, moved to HSE06's gap, without excitons, local fields, phonons or spin–orbit coupling", "program": "dft", "known_error": "We have no test on magnets, and in our tests on 54 other crystals with direct gaps over 1.2 eV, it missed the refractive index measured below the gap by 3% on average."}, "notes": ["In a magnet one shift for all transitions is crude, and those within an ion's own shell, which colour many such crystals, are missing.", "The onsets share the error of HSE06's gap. In our tests on 44 magnetic insulators of 3d metals, HSE06 missed the measured gap, mostly an edge of absorption, by 0.7 eV on average, and was usually too wide.", "The remaining notes are on the crystal's structure and ground state.", "In our tests on oxides, the gap in r²SCAN with a U missed measured ones by 0.5 eV on average, and was about as often too wide as too narrow.", "r²SCAN+U can choose the wrong magnetic order, or give one to a crystal that really has none."], "caution": "The crystal's structure or ground state is in some doubt; see the notes after the results.", "structure": {"cell": {"a": 6.885, "c": 18.664}, "sites": [["Co", "2a", 0, 0, 0], ["Co", "4e", 0, 0, 0.2729], ["Co", "4f", 0, 0.5, 0.0226], ["Co", "8g", 0.2463, 0.2459, 0.3734], ["As", "2b", 0, 0, 0.5], ["As", "2c", 0, 0.5, 0.25], ["As", "8g", 0.1546, 0.7535, 0.8741], ["O", "8g", 0.0043, 0.2732, 0.9467], ["O", "8g", 0.0103, 0.2045, 0.8086], ["O", "8g", 0.0421, 0.2715, 0.0995], ["O", "8g", 0.0504, 0.2192, 0.6423], ["O", "8g", 0.0461, 0.292, 0.2953], ["O", "8g", 0.0583, 0.2091, 0.4567]], "relaxed_in": "r²SCAN+U (U = 2.3 eV on Co)", "starting_structure": "a calculated one from the Materials Project"}, "values": {"refractive_index_at_long_wavelengths": 1.91, "electronic_permittivity": 3.65, "refractive_index_at_589_nm": 1.95, "refractive_index_at_589_nm_by_polarisation": {"across c": 1.97, "along c": 1.91}, "birefringence_at_long_wavelengths": 0.059, "birefringence_at_589_nm": 0.063, "abbe_number": 32, "onset_of_direct_absorption_at_1_per_μm_eV": 4.17, "onset_above_band_gap_eV": 0.7, "onset_of_direct_absorption_at_10_per_μm_eV": 5.02, "direct_absorption_at_589_nm_per_μm": 0, "efficiency_of_an_ideal_solar_cell_0.5_μm_thick_by_direct_absorption_percent": 0.1}, "ground_state": {"method": "r²SCAN+U", "program": "dft", "energy_above_hull_meV_per_atom": 13, "magnetic_order": "ferrimagnetic", "kind_of_order_is_decided_in_this_method": false}, "notes_on_the_results": {"notes": ["Every transition is moved up by 0.92 eV, which makes the least direct gap 3.49 eV, as in HSE06. The band gap in HSE06 is 3.47 eV, and without a phonon or the flip of a spin nothing is absorbed between the two.", "The transition across r²SCAN+U's least direct gap, at Γ, is weak: its Kane energy 2|p|²/m is 0.04 eV, as a mean over polarisations (0.06 across c and 0.00 along c). The first transition at that point whose mean Kane energy is 1 eV or more lies 1.27 eV higher.", "Direct absorption that is under 1 per μm, but can still matter in a thick piece, begins at the least direct gap of 3.49 eV.", "The polarisations' onsets lie close together: their spread, from where one reaches 1 per μm to where all do, is 0.05 eV.", "The remaining notes are on the crystal's structure and ground state.", "The crystal lies 13 meV per atom above another structure of this formula, one from the Materials Project in space group P2_1/c.", "The magnetic order is undecided, since the lowest states are too close to rank with confidence."]}, "run_times": {"this_property": ["HSE06 single point with band energies (39 atoms, 3×3×3 k-mesh, bands at 7 k-points, spin-polarised): 7.2 min on 32 vCPUs (Intel Xeon).", "r²SCAN+U single point with independent-particle optics (39 atoms, 100 k-points, 50-point k-mesh for the optics, 342 bands, k·p interpolation between the k-points, spin-polarised): 15 min on 16 vCPUs (Intel Xeon).", "r²SCAN+U single point with independent-particle optics (39 atoms, 100 k-points, 1 k-point for the optics, 102 empty bands, spin-polarised): 14 min on 16 vCPUs (Intel Xeon).", "Together these used 12 vCPU-hours."]}}